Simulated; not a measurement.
{"formula": "CaMnFeAs2", "space_group": "I-4m2", "property": "magnetic ground state among collinear orders", "method": {"name": "r²SCAN", "program": "dft", "known_error": "On metals of V to Ni other than oxides and halides in our tests, it told rightly whether a magnet has a net moment or is an antiferromagnet in 82 of 96, made strong magnets' net moments 14% too large on average, and gave moments to 13 of 22 that have no magnetic order. Its competing phases and elements may have used any of our builds. Put on one zero, their energies agreed within 0.13 meV per atom in nine of ten, but about one magnetic run in fifty ended in another state."}, "notes": ["The moments are spins alone, and a site's is that within a sphere whose radius is about 0.4 of its atom's shortest bond.", "r²SCAN puts the magnetic metals Cr, Fe and Co too low in energy beside many of their compounds, so one that has been made can seem unstable, most of all where that element is among its competing phases.", "Plain r²SCAN's moments in the antiferromagnetic metals that we tested were about right where the measured ones are large, but 1 to 2 μB too high where those are about 2 μB or less. Plain r²SCAN also gives moments, small or large, to many metals that have no magnetic order."], "caution": "Some of these results are doubtful; see the notes after them.", "values": {"magnetic_order": "antiferromagnetic", "kind_of_order_is_decided_in_this_method": true, "net_moment_μB_per_formula_unit": 0.0, "site_moments_μB": {"Mn": [3.52, -3.52], "Fe": [2.93, -2.93], "As": [0.05, -0.05, 0.0]}, "list_of_orders": [{"order": "the ground state's order (spins opposed in 3/4 of the Fe–Mn pairs at 2.77 Å and all at 6.33 Å)", "energy_meV_per_magnetic_atom": -204}, {"order": "Fe opposed to Mn (spins opposed in all of the Fe–Mn pairs at 2.77 Å and all at 6.33 Å)", "energy_meV_per_magnetic_atom": -164}, {"order": "spins opposed in half of the Fe–Mn pairs at 2.77 Å and all at 6.33 Å", "energy_meV_per_magnetic_atom": -158}, {"order": "spins opposed in all of the Fe–Mn pairs at 2.77 Å and none at 6.33 Å", "energy_meV_per_magnetic_atom": -143}, {"order": "parallel spins", "energy_meV_per_magnetic_atom": 0}]}, "structure": {"cell": {"a": 3.917, "c": 12.66}, "sites": [["Ca", "2a", 0, 0, 0], ["Mn", "2c", 0, 0.5, 0.25], ["Fe", "2d", 0, 0.5, 0.75], ["As", "4e", 0, 0, 0.3693]], "relaxed_in": "r²SCAN", "starting_structure": "a calculated one from the Alexandria database"}, "ground_state": {"method": "r²SCAN", "program": "dft", "energy_above_hull_meV_per_atom": 77}, "notes_on_the_results": {"notes": ["By their coarse meshes of k-points, the list's energies can be several meV off.", "In a separate calculation of its elastic constants at 0 K, a strain lowered the structure's energy, so it came out mechanically unstable. These values are for it undistorted.", "Spins are opposed in 3/4 of the Fe–Mn pairs at 2.77 Å and in half of the Fe–Fe pairs at 3.92 Å.", "This is the lowest state found from 23 collinear starts. The list's distances and energies, per Mn or Fe atom, are from rougher runs with fewer k-points, on one structure close to the final one. With the two compared states relaxed and with the full k-points, this state lies 165 meV per Mn or Fe atom below parallel spins. The list leaves out further states, from −140 up.", "In its magnetic order, a distortion strains the crystal by up to 1.8% and shifts atoms by up to 0.08 Å, which is averaged out in the structure that is given.", "The ground state's bands, in r²SCAN, touch or overlap only slightly, and that functional can close a real gap."]}}